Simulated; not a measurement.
{"formula": "NiAl2O4", "space_group": "Imma", "property": "orbital make-up of the electronic states", "method": {"name": "r²SCAN+U (U = 2.4 eV on Ni), with Löwdin's projections of the states", "program": "our DFT code", "known_error": "In our tests on eleven compounds of Cr to Ni, VASP's U, which acts on other orbitals than our DFT code's, gave the d states 1 to 9 points more of the valence edge, in one made the lowest empty state another band's, and moved the d states' centre up by up to 0.4 eV and the anion's p down by up to 0.6 in the five where those were compared, while another choice of orbitals often changes a share by 10 to 60% of itself."}, "notes": ["Our DFT code projects the states on free atoms' orbitals, made orthogonal by Löwdin's method, and our own script averages over energy, so counts and shares are approximate.", "A shell's centre is the mean energy of the middle 80% of its filled states, over all its element's atoms, and its marks are the means around their 10% and 90% points. Its count includes its share of the bonds, so a formally empty shell has one too.", "What a shell has below the lowest energy that is counted, as in the 2s bands of N, O and F, is left out, so its count can be short.", "Energies are from the valence-band top, and states are counted down to −12 eV. A shell may have gaps between its marks, so its centre is a mean and needn't be a level. Weight in a distant band can pull a mark far out, and the centre too.", "The U lowers the filled states of the shell that it acts on and raises the empty ones, so these figures depend on its size.", "The shares of the highest filled and the lowest empty state are means over any states that are degenerate with them. Those within 0.3 eV can differ, since a flatter band nearby can outweigh that state.", "The rest of the states lies in shells that aren't named, such as most elements' outer s, or in no orbital, as between the atoms. Most metals' empty p shells aren't projected on, so their neighbours' counts and shares take in part of that weight.", "The remaining notes are on the crystal's structure and ground state.", "In our tests on oxides of divalent Mn or Ni, the gap in r²SCAN with a U was mostly too narrow, by up to 1.8 eV.", "r²SCAN+U can choose the wrong magnetic order, or give one to a crystal that really has none."], "caution": "The crystal's structure or ground state is in some doubt; see the notes after the results.", "structure": {"cell": {"a": 5.627, "b": 5.735, "c": 8.066}, "sites": [["Ni", "4c", 0.25, 0.25, 0.25], ["Al", "4a", 0, 0, 0], ["Al", "4e", 0, 0.25, 0.6328], ["O", "8h", 0, 0.0029, 0.7662], ["O", "8i", 0.2347, 0.25, 0.9961]], "relaxed_in": "r²SCAN+U (U = 2.4 eV on Ni)", "starting_structure": "a calculated one from the Alexandria database"}, "values": {"filled_shells": {"Ni 3d": {"electrons_per_atom": 8.2, "centre_eV": -2.59, "lower_mark_eV": -5.6, "upper_mark_eV": -0.9}, "Al 3p": {"electrons_per_atom": 0.7, "centre_eV": -5.15, "lower_mark_eV": -7.0, "upper_mark_eV": -2.8}, "O 2p": {"electrons_per_atom": 5.2, "centre_eV": -3.92, "lower_mark_eV": -6.6, "upper_mark_eV": -1.4}}, "shares_within_0.3_eV_of_the_valence_band_top_percent": {"O 2p": 69, "Ni 3d": 28, "Al 3p": 1, "the rest": 2}, "shares_within_0.3_eV_of_the_conduction_band_bottom_percent": {"Ni 3d": 81, "O 2p": 12, "Al 3p": 2, "the rest": 5}, "shares_of_the_highest_filled_state_percent": {"O 2p": 73, "Ni 3d": 26, "the rest": 1}, "shares_of_the_lowest_empty_state_percent": {"Ni 3d": 81, "O 2p": 8, "Al 3p": 5, "the rest": 7}}, "ground_state": {"method": "r²SCAN+U", "program": "our DFT code", "energy_above_hull_meV_per_atom": 20, "magnetic_order": "antiferromagnetic"}, "notes_on_the_results": {"notes": ["The remaining notes are on the crystal's structure and ground state.", "The crystal lies 20 meV per atom above another structure of this formula, one from OQMD in space group P4_122."]}, "run_times": {"this_property": ["Our DFT code, r²SCAN+U single point with density of states (28 atoms, 75 k-points, 700-point k-mesh for the density of states, spin-polarised): 82 s on 16 vCPUs (AMD EPYC)."]}}